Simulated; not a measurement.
{"formula": "FrZn2HP2O8", "space_group": "Cmce", "property": "orbital make-up of the electronic states", "method": {"name": "r²SCAN, with Löwdin's projections of the states", "program": "our DFT code", "known_error": "In our tests on 61 crystals, our DFT code and VASP agreed within 0.05 eV on a centre and 1 point on a share nine times in ten, but another choice of orbitals often changes a share by 10 to 60% of itself, and typically moves a centre by 0.1 eV, or by 0.3 for an early metal's d and 0.7 for a metal's p."}, "notes": ["Our DFT code projects the states on free atoms' orbitals, made orthogonal by Löwdin's method, and our own script averages over energy, so counts and shares are approximate.", "A shell's centre is the mean energy of the middle 80% of its filled states, over all its element's atoms, and its marks are the means around their 10% and 90% points. Its count includes its share of the bonds, so a formally empty shell has one too.", "What a shell has below the lowest energy that is counted, as in the 2s bands of N, O and F, is left out, so its count can be short.", "In our tests against measurement (in arXiv:1505.05245 and arXiv:2007.11150), r²SCAN put the d states of Zn and Cd 1.6 to 3.2 eV too high.", "Energies are from the valence-band top, and states are counted down to −12 eV, or −17 for Zn 3d. A shell may have gaps between its marks, so its centre is a mean and needn't be a level. Weight in a distant band can pull a mark far out, and the centre too.", "The shares of the highest filled and the lowest empty state are means over any states that are degenerate with them. Those within 0.3 eV can differ, since a flatter band nearby can outweigh that state.", "The values leave out spin–orbit coupling.", "The remaining notes are on the crystal's structure and ground state.", "Nearly all the compounds of Fr from which the hull is built are copies of like elements' compounds, so a missing competing phase is likelier than usual.", "The gap in r²SCAN is typically 20 to 30% too narrow, by our tests."], "caution": "Some of these results are doubtful; see the notes after them.", "structure": {"cell": {"a": 6.625, "b": 16.004, "c": 7.85}, "sites": [["Fr", "4a", 0, 0, 0], ["Zn", "8e", 0.25, 0.2338, 0.25], ["H", "4b", 0.5, 0, 0], ["P", "8f", 0, 0.1437, 0.5393], ["O", "8f", 0, 0.0535, 0.6073], ["O", "8f", 0, 0.2031, 0.6998], ["O", "16g", 0.193, 0.1601, 0.4384]], "relaxed_in": "r²SCAN", "starting_structure": "a guess, made by putting other elements into another crystal's structure, with its cell estimated from like compounds, by learned potentials and a fit to DFT's volumes"}, "values": {"filled_shells": {"Zn 3d": {"electrons_per_atom": 9.9, "centre_eV": -3.92, "lower_mark_eV": -5.5, "upper_mark_eV": -1.9}, "H 1s": {"electrons_per_atom": 0.4, "centre_eV": -7.45, "lower_mark_eV": -8.8, "upper_mark_eV": -4.9}, "P 3p": {"electrons_per_atom": 1.1, "centre_eV": -4.97, "lower_mark_eV": -6.4, "upper_mark_eV": -2.3}, "O 2p": {"electrons_per_atom": 5.1, "centre_eV": -2.81, "lower_mark_eV": -6.6, "upper_mark_eV": -0.4}}, "shares_within_0.3_eV_of_the_valence_band_top_percent": {"O 2p": 89, "Zn 3d": 10, "the rest": 2}, "shares_within_0.3_eV_of_the_conduction_band_bottom_percent": {"O 2p": 5, "the rest": 94}, "shares_of_the_highest_filled_state_percent": {"O 2p": 87, "Zn 3d": 12, "the rest": 1}, "shares_of_the_lowest_empty_state_percent": {"O 2p": 3, "the rest": 96}}, "ground_state": {"method": "r²SCAN", "program": "our DFT code", "energy_above_hull_meV_per_atom": 0, "magnetic_order": "none"}, "notes_on_the_results": {"notes": ["The rest of the states lies in shells that aren't named, such as most elements' outer s, or in no orbital, as between the atoms. At the conduction-band bottom it is so large that the named shells are a poor description. Most metals' empty p shells aren't projected on, so their neighbours' counts and shares take in part of that weight."]}, "run_times": {"this_property": ["Our DFT code, r²SCAN single point with density of states (28 atoms, 4×4×4 k-mesh, 567-point k-mesh for the density of states): 76 s on 16 vCPUs (Intel Xeon)."]}}